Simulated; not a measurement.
{"series": "dissociative adsorption, as the site changes (reaction: CBr₄(g) → CBr₃* + Br*; crystal: GaAs; face: (001)-β2(2×4); cover of the other sites: none)", "what_changes": "the site", "about": "These values are gathered from the members' own records, and the series may have further members that aren't given here. A pair of members is compared in the methods that have both. The methods disagree on it if two put it in opposite orders, each by more than any stated margin, and it's otherwise too close to tell if one is within that margin. Signs are counted likewise. A percentage is null where the mean size is within the margin. Agreement between methods doesn't show that they're right.", "quantities": [{"quantity": "the adsorption energy, in eV", "methods_and_checks": ["Plane-wave PAW DFT on slabs in the DFT code, with no zero-point terms. A learned potential proposed the structures, r²SCAN+rVV10 converged them, and any other method is a single point on those. This sort of step missed our check against measurements. Against 3 measured activation energies of hydrides' and HCl's sticking on Si(001) and Ge(001), with zero-point terms added and the lowest of our mechanisms for each, r²SCAN+rVV10 was off by 0.33 eV on average (98% of their mean size), and too low in each. On the same structures the error was 0.26 eV (77%) in HSE06-D3(BJ), 0.21 eV (62%) in rev-vdW-DF2, 0.19 eV (57%) in RPBE. An apparent activation energy of sticking is only a rough measure of the saddle's energy from the gas. RPBE has no dispersion term, so can put a state that dispersion binds, as it does a large adsorbed molecule, far too high. The methods' agreement is therefore also counted without it."], "members": [{"member": "at a threefold atom at the trench's edge and the dimer atom that it bears (bare Ga and bare As)", "r²SCAN+rVV10": -0.76, "HSE06-D3(BJ)": -0.95, "rev-vdW-DF2": -0.7, "RPBE": 0.07, "ωB97M-V": -0.49}, {"member": "at the two atoms of one dimer (bare As and bare As)", "note": "Its own record lists a doubt.", "r²SCAN+rVV10": -0.78, "HSE06-D3(BJ)": -0.94, "rev-vdW-DF2": -0.67, "RPBE": 0.24, "ωB97M-V": -0.45}], "agreement": {"margin": 0.03, "all methods but RPBE": {"on_each_member's_sign": {"agree": 2, "disagree": 0}, "on_each_pair's_order": {"agree": 0, "disagree": 0, "too_close_to_tell": 1}}, "all methods": {"on_each_member's_sign": {"agree": 0, "disagree": 2}, "on_each_pair's_order": {"agree": 0, "disagree": 0, "too_close_to_tell": 1}}, "HSE06-D3(BJ) against r²SCAN+rVV10": {"on_each_member's_sign": {"agree": 2, "disagree": 0}, "on_each_pair's_order": {"agree": 0, "disagree": 0, "too_close_to_tell": 1}, "mean_difference": -0.175, "mean_absolute_difference_as_percent_of_the_mean_size": 22.7, "mean_absolute_difference_in_changes_between_members_as_percent_of_their_mean_size": null}, "rev-vdW-DF2 against r²SCAN+rVV10": {"on_each_member's_sign": {"agree": 2, "disagree": 0}, "on_each_pair's_order": {"agree": 0, "disagree": 0, "too_close_to_tell": 1}, "mean_difference": 0.085, "mean_absolute_difference_as_percent_of_the_mean_size": 11.0, "mean_absolute_difference_in_changes_between_members_as_percent_of_their_mean_size": null}, "ωB97M-V against r²SCAN+rVV10": {"on_each_member's_sign": {"agree": 2, "disagree": 0}, "on_each_pair's_order": {"agree": 0, "disagree": 0, "too_close_to_tell": 1}, "mean_difference": 0.3, "mean_absolute_difference_as_percent_of_the_mean_size": 39.0, "mean_absolute_difference_in_changes_between_members_as_percent_of_their_mean_size": null}, "RPBE against r²SCAN+rVV10": {"on_each_member's_sign": {"agree": 0, "disagree": 2}, "on_each_pair's_order": {"agree": 0, "disagree": 0, "too_close_to_tell": 1}, "mean_difference": 0.925, "mean_absolute_difference_as_percent_of_the_mean_size": 120.1, "mean_absolute_difference_in_changes_between_members_as_percent_of_their_mean_size": null}}}, {"quantity": "the reaction energy, in eV", "methods_and_checks": ["Plane-wave PAW DFT on slabs in the DFT code, with no zero-point terms. A learned potential proposed the structures, r²SCAN+rVV10 converged them, and any other method is a single point on those. This sort of step missed our check against measurements. Against 3 measured activation energies of hydrides' and HCl's sticking on Si(001) and Ge(001), with zero-point terms added and the lowest of our mechanisms for each, r²SCAN+rVV10 was off by 0.33 eV on average (98% of their mean size), and too low in each. On the same structures the error was 0.26 eV (77%) in HSE06-D3(BJ), 0.21 eV (62%) in rev-vdW-DF2, 0.19 eV (57%) in RPBE. An apparent activation energy of sticking is only a rough measure of the saddle's energy from the gas. RPBE has no dispersion term, so can put a state that dispersion binds, as it does a large adsorbed molecule, far too high. The methods' agreement is therefore also counted without it."], "members": [{"member": "at a threefold atom at the trench's edge and the dimer atom that it bears (bare Ga and bare As)", "r²SCAN+rVV10": -2.55, "HSE06-D3(BJ)": -2.86, "rev-vdW-DF2": -2.23, "RPBE": -1.19, "ωB97M-V": -2.67}, {"member": "at the two atoms of one dimer (bare As and bare As)", "note": "Its own record lists a doubt.", "r²SCAN+rVV10": -1.18, "HSE06-D3(BJ)": -1.47, "rev-vdW-DF2": -1.04, "RPBE": 0.15, "ωB97M-V": -1.02}], "agreement": {"margin": 0.03, "all methods but RPBE": {"on_each_member's_sign": {"agree": 2, "disagree": 0}, "on_each_pair's_order": {"agree": 1, "disagree": 0}}, "all methods": {"on_each_member's_sign": {"agree": 1, "disagree": 1}, "on_each_pair's_order": {"agree": 1, "disagree": 0}}, "HSE06-D3(BJ) against r²SCAN+rVV10": {"on_each_member's_sign": {"agree": 2, "disagree": 0}, "on_each_pair's_order": {"agree": 1, "disagree": 0}, "mean_difference": -0.3, "mean_absolute_difference_as_percent_of_the_mean_size": 16.1, "mean_absolute_difference_in_changes_between_members_as_percent_of_their_mean_size": 1.5}, "rev-vdW-DF2 against r²SCAN+rVV10": {"on_each_member's_sign": {"agree": 2, "disagree": 0}, "on_each_pair's_order": {"agree": 1, "disagree": 0}, "mean_difference": 0.23, "mean_absolute_difference_as_percent_of_the_mean_size": 12.3, "mean_absolute_difference_in_changes_between_members_as_percent_of_their_mean_size": 13.1}, "ωB97M-V against r²SCAN+rVV10": {"on_each_member's_sign": {"agree": 2, "disagree": 0}, "on_each_pair's_order": {"agree": 1, "disagree": 0}, "mean_difference": 0.02, "mean_absolute_difference_as_percent_of_the_mean_size": 7.5, "mean_absolute_difference_in_changes_between_members_as_percent_of_their_mean_size": 20.4}, "RPBE against r²SCAN+rVV10": {"on_each_member's_sign": {"agree": 1, "disagree": 1}, "on_each_pair's_order": {"agree": 1, "disagree": 0}, "mean_difference": 1.34, "mean_absolute_difference_as_percent_of_the_mean_size": 72.1, "mean_absolute_difference_in_changes_between_members_as_percent_of_their_mean_size": 2.2}}}]}